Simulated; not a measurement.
{"material": "amorphous SiO₂/largely crystalline HfO₂ with an oxide layer of U", "family": "dipole layers between amorphous silica and largely crystalline hafnia", "design": {"dopant": "U", "codopant": null, "share": 50}, "added_cations_1e14_per_cm2": {"U": 7.26}, "method": "Learned potentials made this structure. NEP89 quenched the two films, and PET-MAD relaxed them, and then, with every mass set to 25 u, melted the middle of the stack at 5000 K, held it at 3200 K for 4.5 ps, cooled it to 1400 K in 9 ps and then to 100 K, and relaxed it. r²SCAN at 500 eV (PAW, Γ point, dipole correction) then relaxed it for up to 12 steps, towards 0.12 eV/Å. Atoms tagged 0 stayed where the potentials put them, and those tagged 2 moved as one body. The undoped stacks' and crystalline oxides' values were calculated beforehand in the DFT code, with the same PAW files. A threshold shift is the vacuum step of a blank, which is the same stack with a layer of HfO₂, less this stack's.", "check_against_measurements": "This method missed its check: for six elements, differences between mean shifts were 0.32 V off, where 0.25 was allowed and predicting no change gives 0.44. That supports a large change's direction, and not its size. The other quantities are unchecked. No measured shift was compared for U.", "limits": "There is no silicon channel, gate metal or fixed charge, and the layer was put at the interface by hand. The potentials have no explicit long-range electrostatics. PET-MAD's energies favour large dipoles more than r²SCAN's do, so it probably exaggerates differences between layers. The slab's free faces can set its gap. The melt's height is fixed by an assumed volume for each oxide, which the added thickness mostly repeats.", "note": "This is one small glass. Its step scatters from glass to glass by 0.6 to 1.2 V, depending on the layer, so only the mean of many is a prediction. A state's shares are as the DFT code divides it among the atoms, and another division would give other shares.", "zero_of_the_shifts": "The blank only adds HfO₂ to HfO₂, which should shift nothing, yet its vacuum step lies 0.26 ± 0.05 V from that of the stack with no layer, for an unknown cause. So the zero of these shifts is unsure by about that much, and those from the blank were mostly more negative than the measured ones.", "threshold_shift_of_all_cells_V": {"mean": -0.264, "standard_error": 0.067, "cells": 119, "mean_from_the_stack_with_no_layer": -0.005}, "left_out_of_the_mean_because": "the gap was under 0.2 eV", "r2SCAN": {"vacuum_step_hafnia_less_silica_eV": -0.7, "slab_gap_eV": 0.003, "highest_filled_state_shares": {"Si": 0.0, "O": 0.09, "Hf": 0.0, "U": 0.91}, "lowest_empty_state_shares": {"Si": 0.0, "O": 0.09, "Hf": 0.0, "U": 0.91}, "threshold_shift_V": -1.132, "largest_force_left_eV_per_angstrom": 0.116, "dopants": {"U": {"effective_coordination_number": 3.98, "oxygen_bond_angstrom": 1.99, "share_of_its_oxygens_on_Si": 0.45, "share_of_its_oxygens_on_Hf": 0.23}}, "Si_O_Si_bridges": 36, "oxygens_on_one_Si": 24, "O_O_bonds": 1}, "structure_from_the_learned_potentials": {"cell_angstrom": [10.5, 10.5, 31.0], "elements": "Si O O O O Si O Si O O O O O O O O Si O O O O Si Si O Si Si Si Si O O O O O O O O O Si O O O Si Si O O O Si O Si Si Si Si O O Si O O O O O O O Si Si O O Si Si O Si O O Hf O O O Hf O O Hf O Hf Hf Hf O O O Hf Hf Hf O O O O O O O O O O O Hf O Hf Hf O O O Hf Hf O Hf O Hf O O O O O Hf Hf O O O O O Hf O O O O Hf Hf O Hf O O O O O O O Hf Hf O O O O U U O U O O O O O U O O O U O O U U O O O O O O O U O O", "tags": "11111001100110100000000001110111011111111100100110011011011010110000000121211111112121121212121212212222112111111121222221222111221221112222122211111111111111111111111111111111", "positions_angstrom": [[0.977, 10.323, 11.89], [4.708, 5.468, 13.848], [1.968, 1.971, 14.518], [0.06, 9.177, 12.532], [4.051, 0.291, 10.524], [8.188, 0.898, 7.034], [1.486, 5.811, 5.385], [3.973, 2.547, 11.593], [2.58, 9.45, 18.368], [5.612, 6.841, 7.382], [10.018, 4.666, 8.644], [0.292, 3.94, 11.488], [8.514, 6.47, 11.217], [2.063, 1.444, 8.005], [8.543, 9.003, 10.77], [3.98, 1.221, 6.056], [5.26, 0.381, 6.627], [0.76, 6.857, 7.7], [5.217, 0.581, 8.228], [10.128, 4.132, 6.138], [8.543, 2.496, 7.361], [6.962, 6.324, 8.18], [1.515, 7.2, 6.294], [6.756, 0.891, 6.222], [4.861, 9.972, 9.336], [1.17, 5.318, 11.507], [0.751, 2.445, 11.114], [1.334, 3.289, 15.235], [9.312, 0.175, 6.06], [2.384, 2.465, 11.273], [0.846, 6.767, 17.38], [2.502, 5.218, 12.405], [3.102, 7.544, 6.508], [2.3, 10.442, 12.83], [4.646, 6.678, 11.559], [3.661, 7.706, 16.623], [6.21, 9.285, 9.933], [9.953, 6.826, 16.511], [1.334, 10.26, 10.291], [0.238, 1.946, 9.633], [6.452, 5.684, 9.574], [5.408, 1.049, 13.838], [1.259, 4.335, 6.099], [4.125, 8.691, 8.643], [0.378, 6.509, 12.213], [7.865, 5.227, 7.315], [2.407, 1.551, 6.375], [6.132, 2.166, 18.078], [6.575, 0.647, 18.474], [0.943, 5.465, 8.522], [9.067, 4.085, 7.394], [7.798, 9.187, 9.399], [7.917, 3.787, 15.43], [0.387, 9.993, 7.924], [2.552, 0.468, 14.341], [8.438, 2.774, 13.175], [1.448, 0.438, 5.679], [0.166, 1.267, 12.107], [6.527, 1.464, 14.917], [7.754, 7.709, 8.613], [0.023, 3.817, 14.421], [8.077, 10.421, 8.379], [8.951, 4.02, 14.102], [4.098, 5.359, 12.334], [0.643, 8.482, 5.742], [5.111, 9.277, 6.303], [0.287, 9.986, 6.301], [4.492, 8.036, 7.186], [2.027, 2.975, 5.641], [0.948, 0.635, 8.926], [1.867, 4.512, 7.602], [4.57, 4.052, 11.466], [8.532, 9.66, 24.076], [3.606, 9.738, 21.848], [4.651, 9.653, 25.562], [8.756, 2.556, 21.93], [9.826, 0.804, 21.492], [8.63, 5.523, 13.642], [0.853, 9.912, 21.778], [9.645, 4.357, 21.459], [6.057, 6.379, 21.418], [4.472, 7.728, 21.307], [0.697, 0.898, 25.173], [2.229, 10.221, 20.277], [7.416, 0.911, 23.793], [3.49, 3.121, 21.96], [6.794, 0.603, 20.052], [5.948, 0.906, 25.187], [2.681, 7.286, 18.53], [3.289, 6.144, 24.082], [9.479, 1.179, 15.302], [1.842, 9.646, 25.601], [6.015, 2.566, 21.703], [4.651, 6.147, 25.564], [8.566, 6.104, 22.018], [1.843, 6.143, 25.601], [4.208, 0.233, 14.641], [7.096, 6.159, 25.615], [1.846, 2.644, 25.6], [0.304, 0.737, 19.66], [4.701, 4.403, 23.599], [0.699, 7.896, 25.178], [4.697, 0.901, 23.601], [0.698, 4.396, 25.177], [3.693, 9.749, 16.718], [1.846, 5.709, 19.495], [4.654, 2.655, 25.556], [6.04, 8.769, 15.825], [0.702, 4.693, 18.134], [0.488, 7.755, 21.641], [4.485, 4.134, 19.738], [5.328, 0.665, 21.446], [2.088, 3.263, 19.133], [5.277, 4.347, 21.644], [9.944, 0.91, 23.589], [6.028, 9.081, 21.472], [9.948, 7.904, 23.594], [4.701, 7.895, 23.604], [9.901, 9.659, 25.547], [5.948, 4.406, 25.189], [8.534, 6.159, 24.082], [3.511, 5.934, 21.928], [7.419, 7.907, 23.796], [7.097, 2.657, 25.609], [7.094, 9.657, 25.606], [5.091, 3.818, 16.521], [2.159, 4.357, 21.083], [8.604, 9.751, 21.964], [2.17, 0.896, 23.785], [9.902, 6.154, 25.555], [7.076, 4.682, 18.931], [8.532, 2.66, 24.078], [3.287, 9.647, 24.084], [7.864, 10.469, 17.731], [7.687, 7.834, 21.222], [0.748, 5.754, 21.792], [9.946, 4.408, 23.593], [2.175, 7.894, 23.792], [7.419, 4.412, 23.798], [2.171, 4.395, 23.787], [0.724, 3.057, 21.506], [9.904, 2.656, 25.549], [5.95, 7.903, 25.191], [3.287, 2.647, 24.079], [6.428, 0.359, 12.757], [10.278, 7.206, 14.953], [9.867, 4.481, 19.493], [4.756, 1.594, 10.494], [7.352, 4.207, 17.235], [6.721, 8.226, 17.418], [0.097, 9.875, 17.222], [4.19, 5.541, 15.884], [6.196, 6.096, 16.662], [3.304, 5.316, 17.589], [4.475, 7.504, 19.333], [2.089, 10.025, 15.542], [2.452, 4.476, 15.243], [6.686, 6.97, 11.184], [9.573, 7.891, 20.411], [8.902, 2.498, 17.867], [8.454, 9.395, 14.182], [8.277, 0.76, 13.787], [3.456, 1.418, 17.222], [7.222, 7.822, 19.183], [9.917, 0.969, 17.51], [9.368, 7.509, 13.102], [3.863, 1.054, 20.035], [7.066, 7.711, 12.89], [9.48, 5.28, 16.88], [5.385, 10.105, 17.969], [2.163, 8.119, 20.469], [0.878, 3.015, 16.779], [4.428, 2.11, 13.083], [3.971, 2.786, 18.42], [1.566, 5.692, 9.982], [8.692, 7.75, 16.898]]}, "structure_after_r2SCAN": {"cell_angstrom": [10.5, 10.5, 31.0], "elements": "Si O O O O Si O Si O O O O O O O O Si O O O O Si Si O Si Si Si Si O O O O O O O O O Si O O O Si Si O O O Si O Si Si Si Si O O Si O O O O O O O Si Si O O Si Si O Si O O Hf O O O Hf O O Hf O Hf Hf Hf O O O Hf Hf Hf O O O O O O O O O O O Hf O Hf Hf O O O Hf Hf O Hf O Hf O O O O O Hf Hf O O O O O Hf O O O O Hf Hf O Hf O O O O O O O Hf Hf O O O O U U O U O O O O O U O O O U O O U U O O O O O O O U O O", "tags": "11111001100110100000000001110111011111111100100110011011011010110000000121211111112121121212121212212222112111111121222221222111221221112222122211111111111111111111111111111111", "positions_angstrom": [[0.855, 10.218, 11.902], [4.67, 5.216, 13.966], [1.86, 1.671, 14.573], [-0.151, 9.186, 12.624], [3.992, 0.196, 10.525], [8.188, 0.898, 7.034], [1.486, 5.811, 5.385], [3.99, 2.375, 11.695], [2.328, 9.077, 18.44], [5.612, 6.841, 7.382], [10.018, 4.666, 8.644], [0.35, 3.89, 11.506], [8.532, 6.48, 11.284], [2.063, 1.444, 8.005], [8.505, 9.028, 10.766], [3.98, 1.221, 6.056], [5.26, 0.381, 6.627], [0.76, 6.857, 7.7], [5.217, 0.581, 8.228], [10.128, 4.132, 6.138], [8.543, 2.496, 7.361], [6.962, 6.324, 8.18], [1.515, 7.2, 6.294], [6.756, 0.891, 6.222], [4.861, 9.972, 9.336], [1.221, 5.272, 11.52], [0.786, 2.382, 11.149], [1.202, 2.988, 15.269], [9.312, 0.175, 6.06], [2.416, 2.35, 11.32], [0.703, 6.432, 17.493], [2.57, 5.113, 12.369], [3.102, 7.544, 6.508], [2.222, 10.229, 12.803], [4.774, 6.477, 11.678], [3.558, 7.4, 16.711], [6.208, 9.291, 9.915], [9.826, 6.489, 16.62], [1.24, 10.203, 10.291], [0.266, 1.946, 9.645], [6.469, 5.724, 9.594], [5.331, 0.739, 13.918], [1.259, 4.335, 6.099], [4.125, 8.691, 8.643], [0.46, 6.454, 12.277], [7.865, 5.227, 7.315], [2.407, 1.551, 6.375], [5.918, 1.801, 18.074], [6.359, 0.279, 18.445], [0.943, 5.465, 8.522], [9.067, 4.085, 7.394], [7.798, 9.192, 9.382], [7.748, 3.56, 15.401], [0.387, 9.993, 7.924], [2.455, 0.182, 14.34], [8.322, 2.461, 13.19], [1.448, 0.438, 5.679], [0.161, 1.22, 12.117], [6.492, 1.132, 14.967], [7.754, 7.709, 8.613], [-0.117, 3.48, 14.458], [8.077, 10.421, 8.379], [8.826, 3.727, 14.116], [4.17, 5.172, 12.418], [0.643, 8.482, 5.742], [5.111, 9.277, 6.303], [0.287, 9.986, 6.301], [4.492, 8.036, 7.186], [2.027, 2.975, 5.641], [0.948, 0.635, 8.926], [1.867, 4.512, 7.602], [4.65, 3.847, 11.598], [8.343, 9.276, 24.141], [3.411, 9.372, 21.904], [4.462, 9.269, 25.627], [8.561, 2.177, 21.99], [9.64, 0.439, 21.559], [8.625, 5.231, 13.589], [0.66, 9.541, 21.849], [9.464, 3.977, 21.53], [5.871, 6.002, 21.481], [4.291, 7.342, 21.388], [0.509, 0.514, 25.238], [2.017, 9.844, 20.353], [7.228, 0.527, 23.858], [3.307, 2.727, 22.031], [6.504, 0.182, 20.027], [5.76, 0.522, 25.251], [2.51, 6.916, 18.628], [3.1, 5.76, 24.147], [9.335, 0.925, 15.366], [1.654, 9.262, 25.665], [5.829, 2.178, 21.738], [4.463, 5.764, 25.629], [8.38, 5.721, 22.075], [1.655, 5.759, 25.666], [4.099, -0.047, 14.702], [6.908, 5.776, 25.679], [1.658, 2.261, 25.665], [0.088, 0.344, 19.698], [4.513, 4.02, 23.664], [0.511, 7.513, 25.242], [4.509, 0.517, 23.666], [0.51, 4.012, 25.241], [3.393, 9.44, 16.815], [1.688, 5.344, 19.587], [4.466, 2.272, 25.62], [6.121, 8.259, 15.775], [0.539, 4.34, 18.219], [0.299, 7.365, 21.721], [4.275, 3.782, 19.819], [5.119, 0.279, 21.484], [1.878, 2.883, 19.204], [5.092, 3.959, 21.71], [9.756, 0.526, 23.654], [5.838, 8.697, 21.552], [9.76, 7.521, 23.658], [4.513, 7.512, 23.669], [9.713, 9.276, 25.612], [5.759, 4.022, 25.253], [8.346, 5.776, 24.147], [3.33, 5.546, 22.003], [7.231, 7.524, 23.861], [6.909, 2.273, 25.673], [6.905, 9.273, 25.67], [4.906, 3.509, 16.56], [1.975, 3.966, 21.161], [8.406, 9.391, 22.02], [1.982, 0.512, 23.85], [9.714, 5.77, 25.62], [6.919, 4.267, 18.956], [8.344, 2.276, 24.142], [3.099, 9.263, 24.148], [7.704, 10.141, 17.759], [7.499, 7.463, 21.274], [0.563, 5.367, 21.86], [9.757, 4.024, 23.658], [1.986, 7.511, 23.857], [7.23, 4.029, 23.863], [1.982, 4.012, 23.852], [0.538, 2.662, 21.581], [9.716, 2.272, 25.614], [5.762, 7.519, 25.256], [3.098, 2.264, 24.143], [6.323, 0.016, 12.833], [10.194, 6.882, 15.077], [9.714, 4.102, 19.573], [4.781, 1.46, 10.567], [7.173, 3.842, 17.244], [6.588, 7.847, 17.445], [-0.062, 9.574, 17.204], [4.021, 5.237, 15.953], [6.055, 5.732, 16.766], [3.067, 4.949, 17.634], [4.296, 7.14, 19.418], [1.936, 9.677, 15.472], [2.307, 4.188, 15.219], [6.703, 7.077, 11.171], [9.395, 7.518, 20.484], [8.724, 2.158, 17.912], [8.346, 9.176, 14.344], [8.228, 0.452, 13.775], [3.177, 1.072, 17.299], [7.02, 7.498, 19.237], [9.734, 0.642, 17.539], [9.353, 7.263, 13.226], [3.652, 0.675, 20.066], [7.031, 7.554, 12.952], [9.33, 4.95, 16.953], [5.214, 9.732, 17.836], [1.97, 7.745, 20.548], [0.752, 2.726, 16.815], [4.386, 1.843, 13.166], [3.768, 2.434, 18.491], [1.559, 5.685, 9.985], [8.594, 7.438, 17.026]]}, "run_times": ["melt and quench of 2 cells with the learned potential PET-MAD, 64 runs (176 atoms): 2,322 to 5,152 s each on 4 vCPUs (AMD EPYC, Intel Xeon).", "r²SCAN relaxation, 127 runs (176 atoms): 468 to 9,899 s each on 16 vCPUs (AMD EPYC, Intel Xeon).", "HSE06 single point, 4 runs (176 atoms): 691 to 1,403 s each on 16 vCPUs (AMD EPYC, Intel Xeon)."]}